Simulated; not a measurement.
{"formula": "MgNb3O8", "space_group": "Cm", "property": "piezoelectric response", "method": {"name": "PBEsol+U (U = 3.5 eV on Nb), from the Berry phases and stresses of strained cells, the Born charges and the vibrations at Γ, at 0 K, in its magnetic order and averaged over that order's domains", "program": "dft", "known_error": "In our tests of r²SCAN on three crystals like wurtzite, d₃₃ was 2 to 20% from the measured one, and a soft crystal's coefficients, or those whose electrons' and atoms' parts largely cancel, can be much further off; none of those tests was on a magnet or was in PBEsol+U."}, "notes": ["The coefficients are the independent ones of one structural domain, in Voigt's notation, with x along a and y in the plane of a and b. e is for a held strain, and d for a free crystal.", "The remaining notes are on the crystal's structure and ground state.", "r²SCAN can choose the wrong magnetic order, or give one to a crystal that really has none."], "caution": "The crystal's structure or ground state is in some doubt; see the notes after the results.", "values": {"largest_longitudinal_e_C_per_m2": 0.62, "largest_longitudinal_d_pC_per_N": 8.2, "largest_shear_d_pC_per_N": 19.5, "size_of_hydrostatic_d_pC_per_N": 1.5, "largest_longitudinal_g_mV_m_per_N": 24.0, "largest_thickness_coupling_k2_percent": 0.8, "largest_shear_thickness_coupling_k2_percent": 1.8, "largest_clamped_film_e31f_C_per_m2": 0.9, "largest_harvesting_figure_GPa": 1.9, "e_C_per_m2": {"e11": 0.47, "e12": 0.16, "e13": -0.18, "e15": -0.04, "e24": -0.56, "e26": -0.15, "e31": 0.02, "e32": -0.34, "e33": -0.2, "e35": -0.12}, "d_pC_per_N": {"d11": 3.0, "d12": -0.2, "d13": -1.5, "d15": -0.7, "d24": -19.4, "d26": -1.9, "d31": 1.0, "d32": -1.3, "d33": -0.6, "d35": -3.0}, "elastic_constants_GPa": {"C11": 211, "C12": 113, "C13": 93.1, "C22": 316, "C23": 77.3, "C33": 290, "C44": 28.5, "C55": 37.6, "C66": 39.3, "C15": 0.8, "C25": -1.1, "C35": 11.8, "C46": 4.0}}, "structure": {"cell": {"a": 12.598, "b": 3.922, "c": 6.759, "beta": 106.79}, "sites": [["Mg", "2a", 0, 0, 0], ["Nb", "2a", 0.0941, 0, 0.5756], ["Nb", "2a", 0.301, 0, 0.0161], ["Nb", "2a", 0.3999, 0, 0.6035], ["O", "2a", 0.061, 0, 0.3036], ["O", "2a", 0.1474, 0, 0.9294], ["O", "2a", 0.2541, 0, 0.6559], ["O", "2a", 0.3394, 0, 0.3124], ["O", "2a", 0.4478, 0, 0.9309], ["O", "2a", 0.5684, 0, 0.6151], ["O", "2a", 0.8271, 0, 0.0106], ["O", "2a", 0.9385, 0, 0.6456]], "relaxed_in": "r²SCAN", "starting_structure": "a calculated one from the Alexandria database"}, "ground_state": {"method": "r²SCAN", "program": "dft", "energy_above_hull_meV_per_atom": 56, "magnetic_order": "antiferromagnetic"}, "notes_on_the_results": {"notes": ["In r²SCAN the gap is under 0.3 eV, so the crystal was relaxed again in PBEsol+U, with a U of 3.5 eV on Nb. These results are for that crystal, and the structure that is given is the one from which it began. The new cell is 0.8% larger, and its gap on the k-mesh is 1.34 eV. Part of any difference from a crystal whose values are in another functional is then the functional's.", "The longitudinal e is largest in size along (x, y, z) = (0.13, 0.77, 0.63), at −0.62 C/m². Of that, −0.17 comes from the electrons with the atoms held, and −0.45 from the atoms' shifts, to which the vibration at 67 cm⁻¹ (95% Nb, by kinetic energy) gives −0.76.", "A plate's most nearly longitudinal thickness vibration has a coupling k² of up to 0.8%, with the plate's normal along (x, y, z) = (−1.00, 0.00, 0.03). Along it, the static permittivity with the cell held is 14.0, and the stiffness against stretching is 210 GPa. A shear thickness vibration's k² is up to 1.8%, with the normal along (x, y, z) = (0.25, 0.97, −0.02). Its motion is along (x, y, z) = (−0.21, 0.03, 0.98), with an e of 0.49 C/m² in size and a stiffness at zero field of 28.4 GPa. The static permittivity along that normal is 50.9.", "In a film that its substrate holds in the plane, the transverse coefficient e₃₁,f, which is the charge on its faces for a stretch in the plane, is up to 0.90 C/m² in size, with the film's normal along (x, y, z) = (0.07, 0.94, 0.34). With that normal, e₃₁,f is +0.90 C/m² for a stretch along (x, y, z) = (0.09, −0.34, 0.94), against +0.33 for one across that. Of the +0.90, +0.23 comes from the electrons with the atoms held, and +0.67 from the atoms' shifts, to which the vibration at 67 cm⁻¹ (95% Nb, by kinetic energy) gives +1.97. The harvesting figure e₃₁,f²/ε is up to 1.9 GPa, with the normal along (x, y, z) = (0.13, 0.92, 0.37), where e₃₁,f is 0.89 C/m² in size and the film's relative permittivity is 48.5.", "In size, the largest longitudinal d is 8.2 pC/N, along (x, y, z) = (0.11, 0.80, 0.59). The largest voltage coefficient g of a plate with electrodes on its faces, which is d over the free crystal's permittivity, both along its normal, is 24.0 mV m/N, along (x, y, z) = (0.21, 0.66, 0.72). The largest shear coefficient of any cut is 19.5 pC/N in size, with the field along b, and the shear in a plane that contains the field. The hydrostatic coefficient, which is the polarisation that an equal pressure on all sides gives, is 1.5 pC/N in size.", "The remaining notes are on the crystal's structure and ground state.", "In r²SCAN, a gap as narrow as this crystal's is often half the real one, or less."]}, "run_times": {"this_property": ["PBEsol+U single point, 3 runs (24 atoms, spin-polarised): from 11 s (36 k-points) to 32 s (140 k-points) on 16 vCPUs (AMD EPYC), summing to 55 s.", "PBEsol+U single point, 2 runs (24 atoms, 18 k-points, spin-polarised, light settings): 14 to 16 s each on 4 vCPUs (AMD EPYC).", "PBEsol+U search for the lowest filling of the orbitals, 2 runs (24 atoms, 12 k-points, spin-polarised, light settings): 13 to 78 s each on 4 vCPUs (AMD EPYC).", "PBEsol+U relaxation (24 atoms, 72 k-points, spin-polarised, 8 steps): 44 s on 16 vCPUs (AMD EPYC).", "PBEsol+U single point with band energies, 3 runs (24 atoms, 140 k-points, spin-polarised): from 29 s (bands at 15 k-points) to 74 s (bands at 141 k-points) on 16 vCPUs (AMD EPYC), summing to 2.4 min.", "PBEsol+U DFPT Γ-point phonons, permittivity and Born charges with their ground state (24 atoms, 80 k-points, 96-point k-mesh for the field's response in a reduced basis, spin-polarised): 2.5 h on 16 vCPUs (AMD EPYC).", "PBEsol+U single point with Berry-phase polarisation, 13 runs (24 atoms, 5×5×5 k-mesh, spin-polarised): 2.1 to 2.6 min each on 16 vCPUs (AMD EPYC), summing to 31 min.", "Together these used 49 vCPU-hours."]}}